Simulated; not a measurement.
{"formula": "HfCrAl5", "space_group": "P4/mmm", "property": "electric field gradients and quadrupole couplings", "method": {"name": "r²SCAN", "program": "dft", "known_error": "In our tests on 74 crystals, none a known magnet or with a U, 83 quadrupole couplings lay typically 10% from the measured ones, but small ones can be far off, and in four salts with nearly degenerate d orbitals Fe's Mössbauer splittings were mostly 1.6 to 3 times too large."}, "notes": ["The gradients are for atoms at rest. Vzz is the tensor's principal value of largest size. A coupling is the size of eQVzz/h, for the isotope's tabulated quadrupole moment Q (Stone, IAEA, INDC(NDS)-0833, 2021). A site's number counts its element's sites in the structure's order.", "Spin–orbit coupling is left out, which can move the gradients at and beside Hf. In our tests it moved some heavy elements' by next to nothing, and Bi's in Bi₂Se₃ by over half.", "The gradients are those of the magnetic state, whose order, uneven filling of the orbitals or slight distortion can give a site a gradient or an asymmetry that the structure's symmetry forbids. Where it makes a site's atoms differ, the largest is given. An NQR line leaves out the hyperfine field of that order, which would split it.", "The remaining notes are on the crystal's structure and ground state.", "r²SCAN puts the magnetic metals Cr, Fe and Co too low in energy beside many of their compounds, so one that has been made can seem unstable, most of all where that element is among its competing phases.", "r²SCAN can give a metal moments that are too large, or that the real one lacks, and can choose the wrong order."], "caution": "Some of these results are doubtful; see the notes after them.", "structure": {"cell": {"a": 4.193, "c": 6.779}, "sites": [["Hf", "1a", 0, 0, 0], ["Cr", "1b", 0, 0, 0.5], ["Al", "1c", 0.5, 0.5, 0], ["Al", "4i", 0, 0.5, 0.2931]], "relaxed_in": "r²SCAN", "starting_structure": "a guess, made by putting other elements into a known structure and scaling its cell"}, "values": {"sites": {"Hf": {"Vzz_1e21_V_per_m2": -11.8, "asymmetry": 0.0, "isotope": "177Hf", "quadrupole_coupling_size_MHz": 959, "highest_NQR_line_MHz": 206}, "Cr": {"Vzz_1e21_V_per_m2": -0.48, "asymmetry": 0.0, "isotope": "53Cr", "quadrupole_coupling_size_MHz": 1.73, "highest_NQR_line_MHz": 0.867}, "Al1": {"Vzz_1e21_V_per_m2": 1.87, "asymmetry": 0.0, "Vzz_axis": "along c", "isotope": "27Al", "quadrupole_coupling_size_MHz": 6.61, "highest_NQR_line_MHz": 1.98}, "Al2": {"Vzz_1e21_V_per_m2": 3.51, "asymmetry": 0.59, "Vzz_axis": "at right angles to c", "isotope": "27Al", "quadrupole_coupling_size_MHz": 12.4, "highest_NQR_line_MHz": 3.52}}}, "ground_state": {"method": "r²SCAN", "program": "dft", "energy_above_hull_meV_per_atom": 124, "magnetic_order": "ferromagnetic"}, "notes_on_the_results": {"notes": ["By Löwdin's projections, Al1's p orbital along the axis of Vzz holds 0.66 electrons, and the two across it 0.77 each on average; Al2's p orbital along the axis of Vzz holds 0.59 electrons, and the two across it 0.79 each on average. These counts move charge from anions to cations, so they compare only between sites with like neighbours, and to about 0.03 electron. In our tests such counts followed large changes of a gradient, but not always those of about 10%.", "At Hf and Cr, a coarser mesh of k-points may change the gradient by up to a quarter, or by 0.04 × 10²¹ V/m² where it is small."]}, "run_times": {"this_property": ["r²SCAN single point with electric field gradients, 2 runs (7 atoms, spin-polarised): 18 s (1,536 k-points) and 30 s (3,200 k-points) on 16 vCPUs (AMD EPYC).", "r²SCAN single point (7 atoms, 784 k-points, spin-polarised): 48 s on 4 vCPUs (Intel Xeon).", "Together these used 16 vCPU-minutes."]}}